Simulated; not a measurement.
{"material": "amorphous Sc₀.₈Al₀.₂O₁.₅ on 4H-SiC", "family": "amorphous insulators on GaN and silicon carbide", "design": {"channel": "4H-SiC", "host": "Sc", "guest": "Al", "share": 0.2, "nitrogen": 0}, "what": "one cell of amorphous Sc₀.₈Al₀.₂O₁.₅", "formula": "Al9Sc35O66", "method": "Quenched from the melt with the learned potential PET-MAD, which also gave the vibrations, and relaxed with its cell in r²SCAN (our DFT code). The gap with vibrations is from one snapshot, so its difference from the gap at rest is noisy. A gap is at Γ. It passes over one filled level for every 20 anions, and up to as many empty ones that are spread over fewer than ten atoms. Our DFT code is version 0.2.0, and VASP is version 6.6.1, in our patched build r10. PET-MAD gives forces in two ways, as the gradient of its energy and by a quicker direct prediction, which needn't agree with it. This cell was quenched with the gradient, and the glasses in the method's own check against measurements with the direct forces. The optical permittivity is from r²SCAN in VASP.", "check_against_measurements": {"summary": "Barriers for holes were compared with 18 photoemission values from three groups, mostly of simple oxides on GaN. A change of insulator within one group's values was 0.63 eV off, against 1.03 eV for predicting no change, but among the metal oxides alone it was hardly better than predicting no change. Barriers for electrons failed the same check (1.6 eV off, no better than no change), and oxynitrides, the interface's own dipole and the other properties are unchecked.", "properties": {"barrier for holes": {"bar": "missed, with an error in a change of 0.63 eV, where 0.5 was allowed and predicting no change gives 1.03", "least_change_taken_as_resolved": "0.65 eV"}}, "failed": {"barrier for electrons": "an error in a change of 1.63 eV, against a bar of 0.50 and 1.60 for predicting no change"}}, "known_limit": "Against 12 measured cases on GaN and SiC, ten of this method's conduction edges were within about 0.8 eV, as often high as low. MgO's was about 3 eV too low, and that of an oxide of Al and Ti 1.5 eV too high. So a change in the barrier for electrons between insulators was no better than predicting none.", "caveats": ["By our own rule, a cell is partly crystallised if its cations' strongest Bragg peak is over half a perfect crystal's. Glassy ones have 0.15 to 0.4 of it, and some lie between.", "The hybrid's gaps of these glasses can miss those of real films by about 2 eV either way. Silica's is 9.9 eV against a measured 8.9 (Afanas'ev and Stesmans, 2000), and MgO's barriers on GaN are 2.3 eV for holes and 0.1 for electrons, against a measured 1.2 and 2.8 (Supardan and colleagues, 2019)."], "quench_ps": 13.8, "partly_crystallised": false, "density_g_cm3": 3.531, "optical_permittivity_zz": 3.924, "gap_ev": {"r2scan": 4.305, "hse06": 5.553, "dielectric_dependent_pbe0": 6.369, "dielectric_dependent_pbe0_with_vibrations": 6.112}, "cations": {"Al": {"anions_around": 4.333, "median_bond_angstrom": 1.79}, "Sc": {"anions_around": 5.771, "median_bond_angstrom": 2.111}}, "largest_force_left_ev_angstrom": 0.023, "structure_from_learned_potential": {"lattice_angstrom": [[11.065, 0.0, 0.0], [0.0, 11.065, 0.0], [0.0, 0.0, 11.065]], "sites_fractional": [["O", 0.0368, 0.5119, 0.8608], ["Al", 0.3377, 0.2448, 0.0151], ["O", 0.3815, 0.1011, 0.4808], ["O", 0.5852, 0.9148, 0.1188], ["Sc", 0.9039, 0.4226, 0.7586], ["O", 0.8291, 0.842, 0.8627], ["Al", 0.6081, 0.419, 0.6631], ["O", 0.5347, 0.2586, 0.4368], ["O", 0.0325, 0.282, 0.7795], ["Sc", 0.0785, 0.8867, 0.3692], ["O", 0.8847, 0.5492, 0.2961], ["Sc", 0.4101, 0.986, 0.1049], ["O", 0.5008, 0.5088, 0.0482], ["Sc", 0.3875, 0.1792, 0.317], ["O", 0.9528, 0.1682, 0.0171], ["O", 0.2184, 0.4389, 0.6401], ["O", 0.0502, 0.9306, 0.0454], ["Sc", 0.3623, 0.4208, 0.7471], ["Al", 0.3163, 0.732, 0.2274], ["O", 0.0841, 0.6736, 0.5881], ["O", 0.2152, 0.0067, 0.7201], ["Al", 0.0091, 0.1544, 0.4183], ["Sc", 0.8121, 0.0704, 0.6659], ["O", 0.6018, 0.7303, 0.6588], ["Sc", 0.1065, 0.09, 0.1271], ["O", 0.5743, 0.7147, 0.9044], ["O", 0.3737, 0.6482, 0.5898], ["O", 0.38, 0.6308, 0.3394], ["Sc", 0.3387, 0.9572, 0.5733], ["Sc", 0.1453, 0.5952, 0.7438], ["O", 0.9795, 0.0157, 0.7416], ["O", 0.6442, 0.7312, 0.354], ["Sc", 0.3778, 0.4546, 0.2655], ["O", 0.7537, 0.3541, 0.6581], ["O", 0.8642, 0.3685, 0.9251], ["Sc", 0.8997, 0.5556, 0.9967], ["O", 0.2061, 0.8566, 0.5067], ["Sc", 0.5778, 0.1471, 0.8283], ["O", 0.7235, 0.9714, 0.3437], ["Sc", 0.634, 0.5526, 0.9296], ["O", 0.4937, 0.8752, 0.499], ["Sc", 0.9555, 0.586, 0.4731], ["Sc", 0.5507, 0.8987, 0.3244], ["O", 0.3893, 0.8671, 0.2452], ["O", 0.8092, 0.9642, 0.0724], ["O", 0.4148, 0.1227, 0.941], ["O", 0.4358, 0.0777, 0.7046], ["Sc", 0.0494, 0.3224, 0.9587], ["Sc", 0.5947, 0.3559, 0.111], ["O", 0.0008, 0.2967, 0.3463], ["O", 0.9976, 0.4359, 0.1101], ["O", 0.0394, 0.052, 0.2997], ["O", 0.1222, 0.5328, 0.3957], ["Sc", 0.1546, 0.3686, 0.4787], ["Sc", 0.6989, 0.0565, 0.19], ["O", 0.8355, 0.6891, 0.5535], ["O", 0.5928, 0.4964, 0.5242], ["O", 0.3085, 0.5908, 0.8287], ["O", 0.2985, 0.9263, 0.9616], ["O", 0.9747, 0.9216, 0.5123], ["O", 0.1286, 0.1855, 0.5205], ["O", 0.4941, 0.3045, 0.6778], ["Sc", 0.3321, 0.5367, 0.0043], ["Sc", 0.0851, 0.57, 0.212], ["O", 0.7817, 0.1259, 0.8499], ["O", 0.3237, 0.3679, 0.912], ["Sc", 0.2358, 0.6672, 0.4717], ["Sc", 0.7752, 0.7342, 0.7209], ["Sc", 0.719, 0.6092, 0.2318], ["O", 0.5754, 0.4607, 0.2746], ["O", 0.89, 0.1703, 0.5308], ["O", 0.2784, 0.085, 0.1927], ["O", 0.9276, 0.7991, 0.3098], ["O", 0.7668, 0.3549, 0.3933], ["O", 0.1696, 0.7398, 0.2916], ["Al", 0.3508, 0.9962, 0.8255], ["Sc", 0.6741, 0.8526, 0.9751], ["Sc", 0.9123, 0.8188, 0.1314], ["Sc", 0.9116, 0.0011, 0.9192], ["O", 0.9579, 0.4293, 0.5667], ["O", 0.7534, 0.2364, 0.1445], ["O", 0.1815, 0.2191, 0.0246], ["Sc", 0.1673, 0.8018, 0.9777], ["O", 0.4182, 0.2979, 0.1483], ["O", 0.1165, 0.7674, 0.8089], ["O", 0.2941, 0.7058, 0.0717], ["O", 0.7554, 0.9051, 0.6249], ["O", 0.6321, 0.2805, 0.9474], ["Sc", 0.0979, 0.1458, 0.6925], ["Al", 0.4967, 0.1769, 0.573], ["Al", 0.8439, 0.3231, 0.5251], ["Sc", 0.0823, 0.8666, 0.6581], ["O", 0.5221, 0.0833, 0.2426], ["O", 0.7399, 0.4829, 0.0922], ["O", 0.538, 0.5077, 0.7756], ["O", 0.4, 0.8622, 0.7368], ["O", 0.5956, 0.968, 0.8512], ["O", 0.6371, 0.1111, 0.634], ["Sc", 0.5753, 0.9258, 0.671], ["Al", 0.7946, 0.2348, 0.9762], ["O", 0.7972, 0.5763, 0.8269], ["O", 0.241, 0.4934, 0.1567], ["Al", 0.6138, 0.3879, 0.4087], ["Sc", 0.4515, 0.693, 0.7614], ["Sc", 0.8116, 0.8482, 0.4507], ["Sc", 0.5289, 0.6741, 0.4946], ["O", 0.0234, 0.6815, 0.0713], ["Sc", 0.8761, 0.3659, 0.2351], ["O", 0.3006, 0.3419, 0.3757], ["O", 0.7728, 0.7094, 0.0874]]}, "structure_after_r2scan": {"lattice_angstrom": [[11.164, 0.08, -0.19], [0.08, 11.214, -0.215], [-0.19, -0.215, 10.796]], "sites_fractional": [["O", 0.0336, 0.5117, 0.862], ["Al", 0.3357, 0.2475, 0.0096], ["O", 0.3899, 0.0986, 0.4708], ["O", 0.5861, 0.9101, 0.1289], ["Sc", 0.9009, 0.4217, 0.76], ["O", 0.8301, 0.8365, 0.8731], ["Al", 0.6089, 0.4164, 0.6669], ["O", 0.5391, 0.2603, 0.436], ["O", 0.0303, 0.2814, 0.7784], ["Sc", 0.0728, 0.8844, 0.3693], ["O", 0.8697, 0.546, 0.3052], ["Sc", 0.4105, 0.9878, 0.1058], ["O", 0.5038, 0.5127, 0.0517], ["Sc", 0.391, 0.1863, 0.313], ["O", 0.9539, 0.1704, 0.0221], ["O", 0.2168, 0.4432, 0.6368], ["O", 0.047, 0.9316, 0.0485], ["Sc", 0.365, 0.4227, 0.742], ["Al", 0.3186, 0.7376, 0.2308], ["O", 0.0876, 0.6744, 0.5869], ["O", 0.2125, 0.0126, 0.7177], ["Al", 0.0163, 0.158, 0.415], ["Sc", 0.8118, 0.066, 0.6606], ["O", 0.6008, 0.7308, 0.6643], ["Sc", 0.1085, 0.0927, 0.1261], ["O", 0.5638, 0.719, 0.9136], ["O", 0.3769, 0.6451, 0.587], ["O", 0.3851, 0.6351, 0.3378], ["Sc", 0.3372, 0.9636, 0.5672], ["Sc", 0.141, 0.591, 0.7451], ["O", 0.9775, 0.0124, 0.7471], ["O", 0.6461, 0.7356, 0.3578], ["Sc", 0.3835, 0.4566, 0.2655], ["O", 0.7533, 0.3486, 0.6556], ["O", 0.8633, 0.365, 0.9257], ["Sc", 0.8972, 0.556, 0.9989], ["O", 0.2037, 0.8557, 0.5092], ["Sc", 0.5756, 0.1449, 0.8261], ["O", 0.7205, 0.9745, 0.3559], ["Sc", 0.6336, 0.5626, 0.9364], ["O", 0.4879, 0.8697, 0.4994], ["Sc", 0.9562, 0.581, 0.4747], ["Sc", 0.5522, 0.8996, 0.3271], ["O", 0.3873, 0.8728, 0.246], ["O", 0.8051, 0.9661, 0.0783], ["O", 0.4113, 0.1218, 0.9389], ["O", 0.4358, 0.0762, 0.7008], ["Sc", 0.0474, 0.3216, 0.9628], ["Sc", 0.5953, 0.3563, 0.1068], ["O", 0.0035, 0.2949, 0.3427], ["O", 0.9973, 0.4403, 0.1149], ["O", 0.044, 0.0481, 0.3004], ["O", 0.1205, 0.5322, 0.3909], ["Sc", 0.158, 0.3683, 0.4717], ["Sc", 0.6983, 0.0595, 0.1988], ["O", 0.8396, 0.6885, 0.5554], ["O", 0.5955, 0.4951, 0.5282], ["O", 0.3092, 0.5913, 0.825], ["O", 0.2948, 0.9289, 0.9601], ["O", 0.9723, 0.9182, 0.5155], ["O", 0.1382, 0.1889, 0.5189], ["O", 0.497, 0.303, 0.6778], ["Sc", 0.3363, 0.5386, 0.0015], ["Sc", 0.0966, 0.5725, 0.206], ["O", 0.7807, 0.1216, 0.8483], ["O", 0.326, 0.368, 0.907], ["Sc", 0.2342, 0.6685, 0.4726], ["Sc", 0.776, 0.7315, 0.7221], ["Sc", 0.7146, 0.6079, 0.2331], ["O", 0.5785, 0.4616, 0.2775], ["O", 0.9046, 0.1701, 0.5362], ["O", 0.2802, 0.0896, 0.192], ["O", 0.9244, 0.797, 0.3045], ["O", 0.7685, 0.3431, 0.3897], ["O", 0.1726, 0.7387, 0.2918], ["Al", 0.3473, 0.9998, 0.8249], ["Sc", 0.6696, 0.8545, 0.9781], ["Sc", 0.9074, 0.8166, 0.1226], ["Sc", 0.9073, 0.9996, 0.9223], ["O", 0.9557, 0.4295, 0.5693], ["O", 0.7525, 0.2357, 0.1426], ["O", 0.1827, 0.2194, 0.0211], ["Sc", 0.1674, 0.8065, 0.982], ["O", 0.421, 0.3018, 0.1452], ["O", 0.1164, 0.7661, 0.8111], ["O", 0.2923, 0.7055, 0.0722], ["O", 0.7541, 0.9006, 0.628], ["O", 0.6326, 0.281, 0.9408], ["Sc", 0.086, 0.1437, 0.6867], ["Al", 0.5008, 0.1757, 0.5681], ["Al", 0.8476, 0.3189, 0.5255], ["Sc", 0.086, 0.8668, 0.6619], ["O", 0.5234, 0.0898, 0.2352], ["O", 0.7397, 0.478, 0.0934], ["O", 0.5375, 0.5093, 0.7784], ["O", 0.3971, 0.866, 0.7343], ["O", 0.5955, 0.9689, 0.8558], ["O", 0.6359, 0.1052, 0.6321], ["Sc", 0.5744, 0.9219, 0.6698], ["Al", 0.7945, 0.2347, 0.9743], ["O", 0.7926, 0.5736, 0.8278], ["O", 0.2461, 0.4925, 0.1504], ["Al", 0.6195, 0.3853, 0.4098], ["Sc", 0.4471, 0.6979, 0.7621], ["Sc", 0.8106, 0.8418, 0.4494], ["Sc", 0.5281, 0.6717, 0.4927], ["O", 0.0216, 0.6816, 0.0695], ["Sc", 0.8733, 0.3681, 0.2318], ["O", 0.3054, 0.3483, 0.3742], ["O", 0.7698, 0.7011, 0.0818]]}, "run_times": ["r²SCAN and HSE06 on the channel's crystal in our DFT code (8 atoms): 8 s on 16 vCPUs (Intel Xeon).", "melt and quench of the insulator on the channel with PET-MAD, 10 runs (280 atoms): 595 to 3,584 s each on 16 vCPUs (AMD EPYC, Intel Xeon).", "r²SCAN relaxation of the stack in our DFT code, 10 runs (376 atoms): 177 to 753 s each on 16 vCPUs (AMD EPYC, Intel Xeon).", "melt, quench and vibrations of the glass with PET-MAD, on its energy's gradient, 6 runs (110 atoms): 2,398 to 2,670 s each on 4 vCPUs (Intel Xeon).", "r²SCAN relaxation of the glass in our DFT code, 6 runs (110 atoms): 68 to 309 s each on 16 vCPUs (AMD EPYC, Intel Xeon).", "levels of the glass in our DFT code, once with HSE06 and twice with dielectric-dependent PBE0, 6 runs (110 atoms): 219 to 771 s each on 16 vCPUs (AMD EPYC, Intel Xeon)."]}